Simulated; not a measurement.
{"formula": "TiTaCo2", "space_group": "P4/mmm", "property": "relaxed structure and formation energy", "method": {"name": "r²SCAN", "program": "dft", "known_error": "On magnetic metals in our tests, it missed measured formation enthalpies by 0.08 eV per atom and volumes by 2% on average. Its competing phases and elements may have used any of our builds. Put on one zero, their energies agreed within 0.13 meV per atom in nine of ten, but about one magnetic run in fifty ended in another state."}, "notes": ["A learned potential took the relaxation's first steps, and DFT finished it. No distortion of lower symmetry was looked for, except any that an order of spins or orbitals brings, so the crystal may be unstable against one.", "The values with spin–orbit coupling rest on a further run, with no atom moved and the spins started along c. All the others leave it out.", "The hull is built from a list of measured and predicted phases of these elements, in the same method. Most of those were relaxed by a learned potential and then loosely by DFT, which in a few left the potential's cell as it was.", "In our tests the cohesive energies of 22 transition metals missed by 0.4 eV per atom on average, and a compound carries its elements' errors in proportion.", "The states at the Fermi level are averaged over about 0.1 eV.", "The formation energy is relative to ω-Ti (lower in r²SCAN than its usual form), bcc Ta and ferromagnetic fcc Co (lower in r²SCAN than its usual form).", "r²SCAN puts the magnetic metals Cr, Fe and Co too low in energy beside many of their compounds, so one that has been made can seem unstable, most of all where that element is among its competing phases. In our tests, the formation energies of CoSb, Co₂P, Zr₂Co, HfCo₂, FeGe, FeSi and Cr₃Si lay about 0.1 to 0.2 eV per atom above measured ones, but those of Pt's alloys with Cr or Fe (CrPt₃, FePt, FePt₃ and Fe₃Pt) lay about as far below.", "r²SCAN can give a metal moments that are too large, or that the real one lacks, and can choose the wrong order."], "values": {"formation_energy_eV_per_atom": -0.299, "energy_above_hull_meV_per_atom": 9, "cohesive_energy_eV_per_atom": 5.82, "band_gap_eV": 0.0, "states_at_fermi_level_per_eV_per_atom": 0.7, "unenhanced_sommerfeld_coefficient_mJ_per_K2_per_mol_of_atoms": 1.66, "density_g_per_cm3": 10.35, "volume_Å3_per_atom": 13.91, "magnetic_order": "ferromagnetic", "kind_of_order_is_decided_in_this_method": true, "net_moment_μB_per_formula_unit": 2.83, "formation_energy_with_spin_orbit_eV_per_atom": -0.302, "band_gap_with_spin_orbit_eV": 0.0, "states_at_fermi_level_with_spin_orbit_per_eV_per_atom": 0.7, "dimensions_of_bonding": 3, "is_polar": false, "nearest_neighbours_Å": {"Ti–Co": 2.6, "Ta–Co": 2.65}, "neighbours": {"Ti": "8 Co at 2.60 Å, 4 Ti at 3.03 Å and 2 Ta at 3.04 Å", "Ta": "8 Co at 2.65 Å, 4 Ta at 3.03 Å and 2 Ti at 3.04 Å", "Co": "4 Ti at 2.60 Å, 4 Ta at 2.65 Å and 5 Co (1 at 2.94 and 4 at 3.03 Å)"}, "lowest_mixture_of_other_formulas": [{"formula": "TaCo", "space_group": "Pm-3m", "share_of_atoms": 0.5, "formation_energy_eV_per_atom": -0.207, "structure_is_from": "the Materials Project"}, {"formula": "TiCo", "space_group": "Pm-3m", "share_of_atoms": 0.5, "formation_energy_eV_per_atom": -0.408, "structure_is_from": "the Materials Project"}], "energy_above_that_mixture_meV_per_atom": 9}, "structure": {"cell": {"a": 3.026, "c": 6.075}, "sites": [["Ti", "1a", 0, 0, 0], ["Ta", "1b", 0, 0, 0.5], ["Co", "2h", 0.5, 0.5, 0.2418]], "relaxed_in": "r²SCAN", "before_relaxation": {"source": "a calculated one from the Alexandria database", "space_group": "P4/mmm", "cell": {"a": 2.866, "c": 6.598}, "sites": [["Ti", "1a", 0, 0, 0], ["Ta", "1b", 0, 0, 0.5], ["Co", "2h", 0.5, 0.5, 0.222]]}}, "notes_on_the_results": {"notes": ["Another structure of this formula, one built by analogy in space group Fm-3m, lies 10 meV per atom above the crystal."]}, "run_times": {"relaxation_and_ground_state": ["The learned potential PET-OMat, first guess at the structure, which DFT may not use (4 atoms): 11 s on 4 vCPUs (Intel Xeon).", "r²SCAN single point, 2 runs (4 atoms, spin-polarised): 8 s (192 k-points) and 12 s (784 k-points, light settings) on 4 vCPUs (AMD EPYC).", "r²SCAN relaxation, 2 runs (4 atoms, 648 k-points, spin-polarised): 10 s (2 steps) and 20 s (8 steps) on 4 vCPUs (AMD EPYC).", "r²SCAN relaxation, 6 runs (spin-polarised): from 11 s (8 atoms, 324 k-points, 5 steps) to 28 s (8 atoms, 784 k-points, 6 steps) on 16 vCPUs (AMD EPYC), summing to 2.0 min.", "r²SCAN single point, 20 runs (light settings): from 5 s (4 atoms, 810 k-points) to 23 s (8 atoms, 392 k-points, spin-polarised) on 4 vCPUs, summing to 4.2 min.", "r²SCAN single point, 4 runs (spin-polarised): from 13 s (8 atoms, 792 k-points) to 19 s (8 atoms, 1,936 k-points) on 16 vCPUs (AMD EPYC), summing to 60 s.", "r²SCAN single point with band energies (4 atoms, 3,872 k-points, bands at 337 k-points, spin-polarised): 18 s on 16 vCPUs (AMD EPYC).", "r²SCAN single point with density of states (4 atoms, 2,744 k-points, spin-polarised): 21 s on 4 vCPUs (AMD EPYC).", "r²SCAN+SOC single point with density of states (4 atoms, 2,744 k-points): 23 s on 16 vCPUs (AMD EPYC).", "Together these used 82 vCPU-minutes."]}}